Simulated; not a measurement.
{"formula": "CuTa2O6", "space_group": "C2/m", "property": "relaxed structure and formation energy", "method": {"name": "r²SCAN", "program": "dft", "known_error": "On oxides and halides in our tests, it missed measured formation enthalpies by 0.07 eV per atom and volumes by 1% on average. Its competing phases and elements may have used any of our builds. Put on one zero, their energies agreed within 0.13 meV per atom in nine of ten, but about one magnetic run in fifty ended in another state."}, "notes": ["A learned potential took the relaxation's first steps, and DFT finished it. No distortion of lower symmetry was looked for, except any that an order of spins or orbitals brings, so the crystal may be unstable against one.", "The values with spin–orbit coupling rest on a further run, with no atom moved and the spins started along c. All the others leave it out.", "The hull is built from a list of measured and predicted phases of these elements, in the same method. Most of those were relaxed by a learned potential and then loosely by DFT, which in a few left the potential's cell as it was.", "In our tests the cohesive energies of 22 transition metals missed by 0.4 eV per atom on average, and a compound carries its elements' errors in proportion.", "A label such as O1 counts that element's sites, in the structure's order.", "The formation energy is relative to fcc Cu, bcc Ta and O₂ molecules.", "Its gap is called direct or indirect in the zone of the magnetic cell, which is twice as large as the crystal's primitive cell and folds its bands.", "r²SCAN can choose the wrong magnetic order, or give one to a crystal that really has none."], "caution": "Some of these results are doubtful; see the notes after them.", "values": {"formation_energy_eV_per_atom": -2.489, "energy_above_hull_meV_per_atom": 86, "cohesive_energy_eV_per_atom": 6.58, "band_gap_eV": 1.24, "gap_is_direct": false, "least_direct_gap_eV": 1.27, "density_g_per_cm3": 8.0, "volume_Å3_per_atom": 12.02, "magnetic_order": "antiferromagnetic", "kind_of_order_is_decided_in_this_method": true, "net_moment_μB_per_formula_unit": 0.0, "formation_energy_with_spin_orbit_eV_per_atom": -2.486, "band_gap_with_spin_orbit_eV": 1.23, "dimensions_of_bonding": 3, "is_polar": false, "nearest_neighbours_Å": {"Ta–O": 1.8, "Cu–O": 1.89}, "neighbours": {"Cu": "6 O (2 at 1.89 and 4 at 2.35 Å, the nearest two 180° apart) [CuO₆ octahedron, uneven bonds, angles 73 to 107°]", "Ta": "6 O at 1.80 to 2.32 Å [TaO₆ octahedron, uneven bonds, angles 74 to 109°]", "O1": "2 Ta at 1.88 and 2.32 Å and 1 Cu at 1.89 Å", "O2": "3 Ta (2 at 1.98 and 1 at 2.17 Å)", "O3": "1 Ta at 1.80 Å and 2 Cu at 2.35 Å"}, "shortest_distances_of_other_pairs_Å": {"Ta–Ta": 3.31, "Cu–Ta": 3.38, "Cu–Cu": 3.79}, "lowest_mixture_of_other_formulas": [{"formula": "Ta2O5", "space_group": "C2/c", "share_of_atoms": 0.778, "formation_energy_eV_per_atom": -3.09, "structure_is_by_analogy": true}, {"formula": "CuO", "space_group": "C2/c", "share_of_atoms": 0.222, "formation_energy_eV_per_atom": -0.771, "structure_is_from": "the Materials Project"}], "energy_above_that_mixture_meV_per_atom": 86}, "measured": ["Measured on CuTa2O6 (phase not stated): band gap 2.4 eV.", "Measured on CuTa2O6 (phase not stated): band gap 2.4 eV (approximate)."], "structure": {"cell": {"a": 9.785, "b": 3.788, "c": 6.379, "beta": 113.74}, "sites": [["Cu", "2a", 0, 0, 0], ["Ta", "4i", 0.1834, 0, 0.6498], ["O", "4i", 0.0108, 0, 0.7111], ["O", "4i", 0.3035, 0, 0.4293], ["O", "4i", 0.3451, 0, 0.9163]], "relaxed_in": "r²SCAN", "before_relaxation": {"source": "a calculated one from the Open Quantum Materials Database", "space_group": "C2/m", "cell": {"a": 9.686, "b": 3.773, "c": 6.366, "beta": 113.39}, "sites": [["Cu", "2a", 0, 0, 0], ["Ta", "4i", 0.1835, 0, 0.6525], ["O", "4i", 0.0067, 0, 0.7091], ["O", "4i", 0.3066, 0, 0.4314], ["O", "4i", 0.3461, 0, 0.9233]]}}, "notes_on_the_results": {"notes": ["Through its 6 O, Cu shares edges with 2 Cu, and corners with 8 Ta. Through its 6 O, Ta shares edges with 3 Ta, and corners with 4 Cu and 2 Ta (Ta–O–Ta 147°).", "Another structure of this formula, one from OQMD in space group Pmmm, lies 83 meV per atom below the crystal. That structure has a formation energy of −2.573 eV per atom and 11.8 Å³ per atom, and is listed with 36 atoms in its primitive cell. On its own mesh of k-points, that structure's gap is 1.1 eV in r²SCAN (a full calculation may find another magnetic order, and a gap that differs by about 1 eV).", "Another structure of this formula, one from the Materials Project in space group P4_2/mnm, lies 45 meV per atom below the crystal.", "Without a U, the gap in r²SCAN of a compound with moments on an open d shell can be several times too narrow."]}, "run_times": {"relaxation_and_ground_state": ["The learned potential PET-MAD, first guess at the structure, which DFT may not use (9 atoms): 11 s on 4 vCPUs (Intel Xeon).", "r²SCAN single point, 9 runs: from 8 s (9 atoms, 100 k-points, light settings) to 18 s (18 atoms, 48 k-points, spin-polarised, light settings) on 4 vCPUs (AMD EPYC), summing to 1.9 min.", "r²SCAN single point, 5 runs (spin-polarised): from 8 s (18 atoms, 50 k-points, light settings) to 18 s (18 atoms, 200 k-points) on 16 vCPUs (AMD EPYC), summing to 55 s.", "r²SCAN relaxation (9 atoms, 100 k-points, spin-polarised, 6 steps): 9 s on 16 vCPUs (AMD EPYC).", "r²SCAN single point with band energies, 3 runs (18 atoms, 200 k-points, spin-polarised): from 16 s (bands at 15 k-points) to 19 s (bands at 36 k-points) on 16 vCPUs (AMD EPYC), summing to 54 s.", "r²SCAN single point with band energies (18 atoms, 36 k-points, bands at 12 k-points, spin-polarised): 24 s on 4 vCPUs (AMD EPYC).", "r²SCAN+SOC single point with band energies (18 atoms, 36 k-points, bands at 12 k-points): 16 s on 16 vCPUs (AMD EPYC).", "Together these used 46 vCPU-minutes."]}}